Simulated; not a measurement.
{"material": "amorphous SiO₂/largely crystalline HfO₂ with an oxide layer of 50% Ce and 50% Te", "family": "dipole layers between amorphous silica and largely crystalline hafnia", "design": {"dopant": "Ce", "codopant": "Te", "share": 50}, "added_cations_1e14_per_cm2": {"Ce": 3.63, "Te": 3.63}, "method": "Learned potentials made this structure. NEP89 quenched the two films, and PET-MAD relaxed them, and then, with every mass set to 25 u, melted the middle of the stack at 5000 K, held it at 3200 K for 4.5 ps, cooled it to 1400 K in 9 ps and then to 100 K, and relaxed it. r²SCAN at 500 eV (PAW, Γ point, dipole correction) then relaxed it for up to 12 steps, towards 0.12 eV/Å. Atoms tagged 0 stayed where the potentials put them, and those tagged 2 moved as one body. The undoped stacks' and crystalline oxides' values were calculated beforehand in the DFT code, with the same PAW files. A threshold shift is the vacuum step of a blank, which is the same stack with a layer of HfO₂, less this stack's.", "check_against_measurements": "This method missed its check: for six elements, differences between mean shifts were 0.32 V off, where 0.25 was allowed and predicting no change gives 0.44. That supports a large change's direction, and not its size. The other quantities are unchecked. No measured shift was compared for Ce. No measured shift was compared for Te.", "limits": "There is no silicon channel, gate metal or fixed charge, and the layer was put at the interface by hand. The potentials have no explicit long-range electrostatics. PET-MAD's energies favour large dipoles more than r²SCAN's do, so it probably exaggerates differences between layers. The slab's free faces can set its gap. The melt's height is fixed by an assumed volume for each oxide, which the added thickness mostly repeats.", "note": "This is one small glass. Its step scatters from glass to glass by 0.6 to 1.2 V, depending on the layer, so only the mean of many is a prediction. A state's shares are as the DFT code divides it among the atoms, and another division would give other shares.", "zero_of_the_shifts": "The blank only adds HfO₂ to HfO₂, which should shift nothing, yet its vacuum step lies 0.26 ± 0.05 V from that of the stack with no layer, for an unknown cause. So the zero of these shifts is unsure by about that much, and those from the blank were mostly more negative than the measured ones.", "threshold_shift_of_all_cells_V": {"mean": -0.607, "standard_error": 0.07, "cells": 121, "mean_from_the_stack_with_no_layer": -0.352}, "r2SCAN": {"vacuum_step_hafnia_less_silica_eV": -0.004, "slab_gap_eV": 0.533, "highest_filled_state_shares": {"Si": 0.0, "O": 0.71, "Hf": 0.06, "Ce": 0.05, "Te": 0.18}, "lowest_empty_state_shares": {"Si": 0.0, "O": 0.04, "Hf": 0.0, "Ce": 0.95, "Te": 0.0}, "threshold_shift_V": -1.157, "largest_force_left_eV_per_angstrom": 0.088, "dopants": {"Ce": {"effective_coordination_number": 5.0, "oxygen_bond_angstrom": 2.243, "share_of_its_oxygens_on_Si": 0.19, "share_of_its_oxygens_on_Hf": 0.81}, "Te": {"effective_coordination_number": 3.63, "oxygen_bond_angstrom": 1.945, "share_of_its_oxygens_on_Si": 0.06, "share_of_its_oxygens_on_Hf": 0.81}}, "Si_O_Si_bridges": 42, "oxygens_on_one_Si": 12, "O_O_bonds": 0}, "structure_from_the_learned_potentials": {"cell_angstrom": [10.5, 10.5, 30.0], "elements": "Si Si O O Si O Si O Si Si O O O O O O Si O O Si O O Si O O O O O Si O O O O Si O O Si Si O O Si O Si Si O O Si Si O O O O O O Si O O O O O O O Si O O Si O Si Si O O Si O O O O O O Hf O Hf O O O Hf O O O O O O O Hf O O Hf O O O Hf O Hf Hf Hf Hf O Hf O Hf Hf O Hf O O O O O Hf O O Hf Hf O O Hf Hf O O O O O O O O O Hf Hf O O O Hf O Hf Hf O O O O O Ce Te O O O O O O Te O Te Ce O Ce O Te O O Ce", "tags": "010100001110000111011110010011111110011000011100010101100011100111101110222111122111211111221222111121221221211221212112212121111211122211211112111111111111111111111111", "positions_angstrom": [[4.026, 0.804, 6.103], [8.363, 2.013, 12.062], [7.85, 9.579, 5.257], [7.44, 7.087, 9.763], [6.425, 9.243, 6.014], [7.815, 1.216, 8.47], [9.622, 6.257, 5.932], [5.628, 2.714, 8.75], [4.284, 9.451, 9.817], [2.575, 2.69, 10.652], [7.838, 7.988, 12.172], [0.784, 2.546, 5.412], [5.471, 4.987, 5.463], [0.204, 5.222, 5.232], [9.85, 6.064, 7.551], [4.999, 8.032, 9.199], [6.469, 1.486, 9.49], [1.279, 3.289, 11.377], [6.724, 6.075, 7.524], [6.099, 6.748, 8.947], [10.187, 4.29, 9.481], [3.528, 3.841, 10.07], [10.426, 4.115, 11.067], [9.876, 7.841, 5.585], [8.093, 5.905, 5.422], [3.939, 9.236, 11.422], [2.8, 4.302, 5.351], [1.184, 4.244, 7.424], [3.703, 2.227, 13.284], [5.396, 0.212, 9.696], [1.303, 6.311, 9.353], [2.019, 1.827, 9.411], [0.757, 0.635, 14.419], [4.741, 4.077, 9.036], [5.447, 5.414, 9.621], [3.598, 0.368, 7.636], [8.024, 10.09, 8.38], [0.703, 6.872, 10.78], [8.207, 8.171, 15.827], [4.524, 2.376, 5.947], [1.084, 0.961, 5.715], [5.212, 10.276, 5.63], [9.383, 9.387, 5.826], [8.334, 8.107, 10.64], [9.165, 3.381, 11.71], [2.673, 9.782, 9.383], [1.238, 4.073, 5.813], [2.177, 0.593, 8.425], [4.113, 4.438, 7.604], [2.735, 8.679, 13.737], [6.049, 7.687, 5.616], [3.818, 0.927, 14.235], [2.629, 0.649, 5.234], [8.152, 9.552, 9.898], [8.78, 9.443, 16.652], [6.734, 9.429, 7.617], [9.28, 9.691, 7.432], [1.032, 0.646, 7.303], [7.182, 1.792, 10.932], [3.495, 1.881, 11.716], [9.922, 7.807, 10.514], [10.432, 10.447, 5.133], [4.257, 4.004, 6.046], [2.368, 2.931, 13.934], [10.403, 9.454, 16.712], [0.065, 10.444, 13.106], [9.454, 0.812, 12.258], [0.467, 5.274, 8.444], [2.484, 8.985, 12.166], [7.662, 2.266, 13.489], [1.9, 7.611, 11.513], [6.55, 6.152, 5.93], [5.459, 9.782, 24.055], [7.924, 8.363, 22.712], [2.909, 9.906, 24.168], [8.728, 2.077, 20.681], [1.527, 1.29, 18.351], [0.283, 1.246, 22.278], [8.588, 7.474, 14.017], [10.432, 9.933, 24.211], [9.76, 1.359, 23.858], [1.927, 5.869, 15.535], [0.204, 8.116, 22.183], [5.923, 0.893, 18.351], [9.527, 4.696, 23.725], [7.365, 2.929, 18.746], [6.432, 7.005, 14.444], [5.269, 8.45, 18.311], [5.192, 5.102, 21.942], [2.475, 6.628, 20.372], [3.02, 6.563, 24.096], [7.948, 4.511, 22.541], [5.764, 2.954, 17.532], [0.524, 3.022, 24.004], [8.393, 6.389, 24.186], [6.68, 9.967, 22.485], [1.903, 3.213, 16.323], [6.43, 5.177, 12.511], [9.788, 6.054, 19.828], [3.268, 4.48, 15.042], [5.488, 1.307, 22.249], [4.143, 7.967, 20.014], [4.163, 8.245, 23.606], [1.853, 3.018, 22.479], [7.747, 0.84, 19.276], [2.676, 8.272, 22.192], [1.565, 9.969, 22.562], [6.935, 4.557, 16.6], [4.215, 1.059, 23.859], [2.624, 2.98, 18.253], [3.237, 9.587, 19.19], [9.586, 8.038, 23.763], [0.333, 6.448, 24.067], [5.214, 8.38, 21.745], [2.754, 4.81, 22.251], [10.31, 3.495, 19.044], [5.741, 1.749, 24.867], [3.701, 4.844, 20.297], [10.396, 8.238, 19.158], [8.611, 2.968, 24.567], [6.889, 6.337, 22.668], [0.915, 6.343, 18.645], [7.999, 0.879, 23.137], [0.225, 4.718, 22.091], [4.283, 4.946, 23.76], [8.47, 7.943, 19.66], [4.531, 4.461, 16.499], [7.469, 9.785, 20.538], [1.884, 7.816, 17.636], [3.44, 3.023, 23.929], [2.583, 10.069, 16.538], [7.47, 6.596, 20.803], [1.312, 10.126, 12.062], [5.512, 6.775, 24.042], [2.693, 1.154, 22.337], [1.647, 6.473, 22.497], [2.258, 1.356, 15.52], [8.056, 9.435, 18.107], [5.972, 4.302, 24.546], [2.381, 3.172, 20.405], [4.45, 10.234, 17.624], [4.858, 6.206, 19.291], [1.195, 9.676, 18.531], [6.801, 2.816, 23.627], [3.89, 1.752, 17.08], [8.638, 5.411, 14.479], [0.157, 5.61, 11.677], [9.712, 0.598, 18.797], [7.71, 6.727, 18.247], [1.522, 8.298, 15.444], [5.41, 6.706, 12.848], [4.77, 3.354, 13.718], [9.895, 9.082, 13.673], [10.218, 5.793, 17.049], [2.363, 4.958, 18.516], [5.54, 9.783, 15.957], [4.004, 5.951, 13.842], [6.568, 0.414, 14.859], [8.234, 0.278, 15.831], [0.2, 1.727, 19.998], [6.832, 4.105, 14.45], [0.016, 6.858, 14.46], [6.046, 6.613, 17.217], [4.524, 3.438, 19.055], [0.042, 5.131, 15.336], [6.286, 2.064, 15.712], [1.087, 10.195, 20.502], [8.614, 4.348, 20.024]]}, "structure_after_r2SCAN": {"cell_angstrom": [10.5, 10.5, 30.0], "elements": "Si Si O O Si O Si O Si Si O O O O O O Si O O Si O O Si O O O O O Si O O O O Si O O Si Si O O Si O Si Si O O Si Si O O O O O O Si O O O O O O O Si O O Si O Si Si O O Si O O O O O O Hf O Hf O O O Hf O O O O O O O Hf O O Hf O O O Hf O Hf Hf Hf Hf O Hf O Hf Hf O Hf O O O O O Hf O O Hf Hf O O Hf Hf O O O O O O O O O Hf Hf O O O Hf O Hf Hf O O O O O Ce Te O O O O O O Te O Te Ce O Ce O Te O O Ce", "tags": "010100001110000111011110010011111110011000011100010101100011100111101110222111122111211111221222111121221221211221212112212121111211122211211112111111111111111111111111", "positions_angstrom": [[4.026, 0.804, 6.103], [8.352, 2.061, 12.049], [7.85, 9.579, 5.257], [7.447, 7.08, 9.752], [6.425, 9.243, 6.014], [7.815, 1.216, 8.47], [9.622, 6.257, 5.932], [5.628, 2.714, 8.75], [4.29, 9.462, 9.811], [2.569, 2.69, 10.639], [7.835, 8.039, 12.131], [0.784, 2.546, 5.412], [5.471, 4.987, 5.463], [0.204, 5.222, 5.232], [9.85, 6.064, 7.551], [5.004, 8.04, 9.196], [6.472, 1.493, 9.486], [1.252, 3.252, 11.354], [6.724, 6.075, 7.524], [6.1, 6.746, 8.948], [10.179, 4.303, 9.48], [3.517, 3.854, 10.067], [10.426, 4.126, 11.066], [9.876, 7.841, 5.585], [8.093, 5.905, 5.422], [3.941, 9.272, 11.416], [2.8, 4.302, 5.351], [1.184, 4.244, 7.424], [3.726, 2.279, 13.243], [5.405, 0.216, 9.691], [1.322, 6.304, 9.342], [2.034, 1.842, 9.382], [0.756, 0.722, 14.344], [4.737, 4.076, 9.038], [5.44, 5.417, 9.614], [3.598, 0.368, 7.636], [8.024, 10.09, 8.38], [0.729, 6.875, 10.769], [8.196, 8.296, 15.782], [4.524, 2.376, 5.947], [1.084, 0.961, 5.715], [5.212, 10.276, 5.63], [9.383, 9.387, 5.826], [8.349, 8.105, 10.611], [9.137, 3.444, 11.71], [2.673, 9.782, 9.374], [1.238, 4.073, 5.813], [2.177, 0.593, 8.425], [4.113, 4.438, 7.604], [2.699, 8.754, 13.721], [6.049, 7.687, 5.616], [3.838, 1.002, 14.223], [2.629, 0.649, 5.234], [8.169, 9.552, 9.887], [8.719, 9.568, 16.63], [6.734, 9.429, 7.617], [9.28, 9.691, 7.432], [1.032, 0.646, 7.303], [7.178, 1.814, 10.922], [3.498, 1.878, 11.69], [9.929, 7.78, 10.487], [10.432, 10.447, 5.133], [4.257, 4.004, 6.046], [2.384, 2.996, 13.862], [10.344, 9.604, 16.66], [0.066, 10.511, 13.05], [9.461, 0.88, 12.202], [0.467, 5.274, 8.444], [2.474, 9.03, 12.144], [7.645, 2.303, 13.476], [1.912, 7.647, 11.49], [6.55, 6.152, 5.93], [5.282, 9.872, 23.998], [7.747, 8.453, 22.655], [2.732, 9.995, 24.111], [8.645, 2.173, 20.64], [1.441, 1.419, 18.267], [0.115, 1.318, 22.236], [8.552, 7.57, 13.994], [10.255, 10.023, 24.154], [9.583, 1.449, 23.801], [1.908, 5.979, 15.422], [0.007, 8.192, 22.112], [5.843, 0.999, 18.31], [9.35, 4.786, 23.668], [7.272, 3.043, 18.72], [6.411, 7.173, 14.365], [5.15, 8.541, 18.284], [5.032, 5.191, 21.876], [2.328, 6.73, 20.306], [2.843, 6.653, 24.039], [7.771, 4.601, 22.484], [5.689, 3.035, 17.506], [0.347, 3.112, 23.948], [8.216, 6.478, 24.129], [6.503, 10.057, 22.428], [1.87, 3.325, 16.231], [6.468, 5.269, 12.496], [9.697, 6.201, 19.801], [3.236, 4.57, 14.961], [5.311, 1.396, 22.192], [3.988, 8.078, 19.966], [3.986, 8.335, 23.55], [1.676, 3.108, 22.422], [7.663, 0.936, 19.244], [2.499, 8.362, 22.135], [1.388, 10.058, 22.505], [6.854, 4.651, 16.568], [4.038, 1.149, 23.802], [2.546, 3.101, 18.188], [3.137, 9.71, 19.14], [9.408, 8.128, 23.706], [0.156, 6.538, 24.01], [5.054, 8.468, 21.679], [2.577, 4.9, 22.194], [10.202, 3.618, 18.987], [5.564, 1.839, 24.81], [3.569, 4.936, 20.26], [10.3, 8.358, 19.065], [8.434, 3.058, 24.51], [6.712, 6.427, 22.612], [0.828, 6.467, 18.616], [7.822, 0.968, 23.08], [0.034, 4.792, 22.018], [4.106, 5.036, 23.704], [8.395, 8.044, 19.646], [4.468, 4.566, 16.437], [7.36, 9.893, 20.492], [1.805, 7.925, 17.567], [3.262, 3.113, 23.873], [2.542, 10.154, 16.465], [7.365, 6.673, 20.754], [1.302, 10.166, 12.002], [5.335, 6.865, 23.986], [2.516, 1.244, 22.281], [1.47, 6.562, 22.441], [2.234, 1.45, 15.471], [7.991, 9.525, 18.081], [5.794, 4.391, 24.49], [2.313, 3.275, 20.332], [4.375, 10.341, 17.591], [4.723, 6.313, 19.234], [1.097, 9.823, 18.493], [6.624, 2.906, 23.57], [3.82, 1.849, 17.034], [8.588, 5.513, 14.48], [0.221, 5.608, 11.675], [9.616, 0.754, 18.709], [7.592, 6.844, 18.221], [1.442, 8.406, 15.421], [5.43, 6.785, 12.788], [4.788, 3.423, 13.633], [9.883, 9.17, 13.635], [10.196, 5.94, 16.968], [2.255, 5.067, 18.435], [5.498, 9.882, 15.956], [4.059, 6.026, 13.804], [6.508, 0.495, 14.841], [8.154, 0.407, 15.831], [0.081, 1.885, 19.917], [6.826, 4.16, 14.425], [-0.018, 6.941, 14.378], [5.903, 6.672, 17.238], [4.442, 3.578, 18.984], [0.022, 5.242, 15.279], [6.222, 2.158, 15.665], [0.962, 10.29, 20.438], [8.505, 4.476, 20.024]]}, "run_times": ["melt and quench of 2 cells with the learned potential PET-MAD, 64 runs (168 atoms): 3,313 to 7,117 s each on 4 vCPUs (AMD EPYC).", "r²SCAN relaxation, 127 runs (168 atoms): 425 to 18,325 s each on 16 vCPUs (AMD EPYC, Intel Xeon).", "HSE06 single point, 4 runs (168 atoms): 764 to 3,109 s each on 16 vCPUs (AMD EPYC, Intel Xeon)."]}